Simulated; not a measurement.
{"formula": "LiPaSn2S5", "space_group": "Cmc2_1", "property": "orbital make-up of the electronic states", "method": {"name": "r²SCAN+rVV10, with Löwdin's projections of the states", "program": "our DFT code", "known_error": "In our tests on 61 crystals, our DFT code and VASP agreed within 0.05 eV on a centre and 1 point on a share nine times in ten, but another choice of orbitals often changes a share by 10 to 60% of itself, and typically moves a centre by 0.1 eV, or by 0.3 for an early metal's d and 0.7 for a metal's p."}, "notes": ["Our DFT code projects the states on free atoms' orbitals, made orthogonal by Löwdin's method, and our own script averages over energy, so counts and shares are approximate.", "A shell's centre is the mean energy of the middle 80% of its filled states, over all its element's atoms, and its marks are the means around their 10% and 90% points. Its count includes its share of the bonds, so a formally empty shell has one too.", "Energies are from the valence-band top, and states are counted down to −12 eV, or −17 for Pa 6d, Sn 5s, Sn 5p and S 3p. A shell may have gaps between its marks, so its centre is a mean and needn't be a level. Weight in a distant band can pull a mark far out, and the centre too.", "In reality the 5f states of Pa are much changed by spin–orbit coupling and by correlation, which are left out, so their figures are only a rough guide.", "The shares of the highest filled and the lowest empty state are means over any states that are degenerate with them. Those within 0.3 eV can differ, since a flatter band nearby can outweigh that state.", "The rest of the states lies in shells that aren't named, such as most elements' outer s, or in no orbital, as between the atoms. Most metals' empty p shells aren't projected on, so their neighbours' counts and shares take in part of that weight.", "The d shell of Pa is wide enough to take in part of the neighbours' states, so its weight in the filled states can be too high.", "These states are calculated without spin–orbit coupling, which would split Sn 5p.", "The remaining notes are on the crystal's structure and ground state.", "Few compounds of Pa have been made, so a missing competing phase is likelier than usual.", "With spin–orbit coupling a gap in r²SCAN+rVV10 is usually too narrow, so it needn't be nearer the real one than the gap without."], "caution": "The crystal's structure or ground state is in some doubt; see the notes after the results.", "structure": {"cell": {"a": 3.996, "b": 17.241, "c": 12.752}, "sites": [["Li", "4a", 0, 0.0515, 0], ["Pa", "4a", 0, 0.2848, 0.4322], ["Sn", "4a", 0, 0.3962, 0.8083], ["Sn", "4a", 0, 0.4059, 0.1817], ["S", "4a", 0, 0.0037, 0.1762], ["S", "4a", 0, 0.1308, 0.4467], ["S", "4a", 0, 0.1964, 0.0625], ["S", "4a", 0, 0.2353, 0.7948], ["S", "4a", 0, 0.4348, 0.393]], "relaxed_in": "r²SCAN+rVV10", "starting_structure": "a calculated one from the Alexandria database"}, "values": {"filled_shells": {"Pa 6d": {"electrons_per_atom": 2.7, "centre_eV": null, "lower_mark_eV": null, "upper_mark_eV": -2.3}, "Pa 5f": {"electrons_per_atom": 1.6, "centre_eV": -2.25, "lower_mark_eV": -3.6, "upper_mark_eV": -1.2}, "Sn 5s": {"electrons_per_atom": 1.8, "centre_eV": -5.5, "lower_mark_eV": -9.2, "upper_mark_eV": -0.9}, "Sn 5p": {"electrons_per_atom": 1.6, "centre_eV": null, "lower_mark_eV": null, "upper_mark_eV": -1.3}, "S 3p": {"electrons_per_atom": 4.5, "centre_eV": -2.95, "lower_mark_eV": -5.0, "upper_mark_eV": -1.5}}, "shares_within_0.3_eV_of_the_valence_band_top_percent": {"S 3p": 50, "Sn 5s": 25, "Sn 5p": 10, "Pa 5f": 7, "Pa 6d": 4, "the rest": 4}, "shares_within_0.3_eV_of_the_conduction_band_bottom_percent": {"Pa 5f": 92, "S 3p": 3, "Pa 6d": 2, "Sn 5p": 2, "the rest": 2}, "shares_of_the_highest_filled_state_percent": {"S 3p": 49, "Sn 5s": 28, "Sn 5p": 7, "Pa 5f": 7, "Pa 6d": 6, "the rest": 4}, "shares_of_the_lowest_empty_state_percent": {"Pa 5f": 86, "Sn 5p": 8, "S 3p": 2, "Sn 5s": 1, "the rest": 3}}, "ground_state": {"method": "r²SCAN+rVV10", "program": "our DFT code", "energy_above_hull_meV_per_atom": 54, "magnetic_order": "none"}, "notes_on_the_results": {"notes": ["Part of Pa 6d lies far down, among the s bands, which pull its lower mark down to −13.0 eV, and can pull its centre too, which comes out at −5.36 eV, so neither is given as a value.", "Part of Sn 5p lies far down, among the s bands, which pull its lower mark down to −12.7 eV, and can pull its centre too, which comes out at −4.36 eV, so neither is given as a value.", "The remaining notes are on the crystal's structure and ground state.", "At its size, the gap in r²SCAN+rVV10 is typically 20 to 40% too narrow, by our tests, and can be under half the real one."]}, "run_times": {"this_property": ["Our DFT code, r²SCAN+rVV10 single point with density of states (18 atoms, 192 k-points, 980-point k-mesh for the density of states): 2.5 min on 16 vCPUs (Intel Xeon)."]}}